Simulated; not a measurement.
{"formula": "Na3Mn4Te6", "space_group": "C2/m", "property": "electric field gradients and quadrupole couplings", "method": {"name": "r²SCAN+rVV10", "program": "dft", "known_error": "In our tests on 74 crystals, none a known magnet or with a U, 83 quadrupole couplings lay typically 10% from the measured ones, but small ones can be far off, and in four salts with nearly degenerate d orbitals Fe's Mössbauer splittings were mostly 1.6 to 3 times too large."}, "notes": ["The gradients are for atoms at rest. Vzz is the tensor's principal value of largest size. A coupling is the size of eQVzz/h, for the isotope's tabulated quadrupole moment Q (Stone, IAEA, INDC(NDS)-0833, 2021). A site's number counts its element's sites in the structure's order.", "Spin–orbit coupling is left out, which can move the gradients at and beside Te. In our tests it moved some heavy elements' by next to nothing, and Bi's in Bi₂Se₃ by over half.", "The gradients are those of the magnetic state, whose order, uneven filling of the orbitals or slight distortion can give a site a gradient or an asymmetry that the structure's symmetry forbids. Where it makes a site's atoms differ, the largest is given. An NQR line leaves out the hyperfine field of that order, which would split it.", "The remaining notes are on the crystal's structure and ground state.", "r²SCAN+rVV10 can give a metal moments that are too large, or that the real one lacks, and can choose the wrong order."], "caution": "Some of these results are doubtful; see the notes after them.", "values": {"sites": {"Na1": {"Vzz_1e21_V_per_m2": -0.74, "asymmetry": 0.29, "Vzz_axis": "towards a neighbouring Te", "isotope": "23Na", "quadrupole_coupling_size_MHz": 1.87, "highest_NQR_line_MHz": 0.949}, "Na2": {"Vzz_1e21_V_per_m2": 0.25, "asymmetry": 0.55, "Vzz_axis": "at 81° to its shortest bond (to Te)", "isotope": "23Na", "quadrupole_coupling_size_MHz": 0.621, "highest_NQR_line_MHz": 0.326}, "Mn": {"Vzz_1e21_V_per_m2": -1.67, "asymmetry": 0.73, "isotope": "55Mn", "quadrupole_coupling_size_MHz": 13.4, "highest_NQR_line_MHz": 3.69}, "Te1": {"Vzz_1e21_V_per_m2": -14.5, "asymmetry": 0.25}, "Te2": {"Vzz_1e21_V_per_m2": -8.33, "asymmetry": 0.93}}}, "structure": {"cell": {"a": 7.524, "b": 13.244, "c": 7.649, "beta": 90.79}, "sites": [["Na", "2a", 0, 0, 0], ["Na", "4g", 0, 0.3411, 0], ["Mn", "8j", 0.1774, 0.1614, 0.3832], ["Te", "4i", 0.3406, 0, 0.2574], ["Te", "8j", 0.1645, 0.1673, 0.7363]], "relaxed_in": "r²SCAN+rVV10", "starting_structure": "a calculated one from the Materials Project"}, "ground_state": {"method": "r²SCAN+rVV10", "program": "dft", "energy_above_hull_meV_per_atom": 44, "magnetic_order": "antiferromagnetic"}, "notes_on_the_results": {"notes": ["At Mn, Te1 and Te2, a coarser mesh of k-points may change the gradient by up to a quarter, or by 0.04 × 10²¹ V/m² where it is small.", "Where the asymmetry is near 1, Vzz's sign and axis say little."]}, "run_times": {"this_property": ["r²SCAN+rVV10 single point with electric field gradients, 2 runs (13 atoms, spin-polarised): 91 s (240 k-points) and 3.9 min (525 k-points) on 16 vCPUs (AMD EPYC)."]}}